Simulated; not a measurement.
{"formula": "Y4SbPSe2", "space_group": "P2/m", "property": "plasma frequency and Fermi velocity", "method": {"name": "r²SCAN+rVV10", "program": "The DFT code and BoltzTraP2 26.3.1", "known_error": "In our tests on 28 metals, its plasma frequencies missed the measured ones by 13% in the median and were mostly too high, most of all in the magnets Fe and FeSn, at 1.7 and 2.6 times the measured."}, "notes": ["BoltzTraP2 interpolated the bands from 2124 irreducible k-points. The sums over the Fermi surface are at 300 K, without spin–orbit coupling. The plasma frequency is Drude's, unscreened. All electrons are taken to have one mean free path λ, which isn't calculated. Correlations that make electrons heavier are left out."], "structure": {"cell": {"a": 7.128, "b": 4.119, "c": 7.206, "beta": 109.37}, "sites": [["Y", "2m", 0.2375, 0, 0.7304], ["Y", "2n", 0.2485, 0.5, 0.2669], ["Sb", "1a", 0, 0, 0], ["P", "1f", 0, 0.5, 0.5], ["Se", "1e", 0.5, 0.5, 0], ["Se", "1g", 0.5, 0, 0.5]], "relaxed_in": "r²SCAN+rVV10", "starting_structure": "a calculated one from the Alexandria database"}, "values": {"plasma_frequency_eV": 4.12, "rms_fermi_velocity_1e5_m_per_s": 6.64, "resistivity_times_mean_free_path_1e-16_ohm_m2": 20.2, "lowest_plasma_frequency_eV": 3.76, "highest_plasma_frequency_eV": 4.32, "resistivity_times_mean_free_path_along_best_axis_1e-16_ohm_m2": 18.5, "resistivity_times_mean_free_path_along_worst_axis_1e-16_ohm_m2": 23.6}, "ground_state": {"method": "r²SCAN+rVV10", "program": "dft", "energy_above_hull_meV_per_atom": 39, "magnetic_order": "none"}, "notes_on_the_results": {"notes": ["The plasma frequency is 4.32 eV at 4° from a, 4.24 along b and 3.76 at 4° from the normal to the ab plane, with a root mean square of 4.12. On their own k-mesh, these sums have 0.37 states per eV and atom at the Fermi level.", "The resistivity times λ is 18.5 × 10⁻¹⁶ Ω m² at 2° from a, 19.2 along b and 23.6 at 2° from the normal to the ab plane, with a harmonic mean of 20.2."]}, "run_times": {"this_property": ["r²SCAN+rVV10 single point with band energies, 7 runs (8 atoms, 240 k-points): from 8 s (bands at 113 k-points) to 35 s (bands at 2,124 k-points) on 16 vCPUs (AMD EPYC), summing to 1.8 min.", "BoltzTraP2, band interpolation and Boltzmann transport, 4 runs (8 atoms, 4 bands): from 3 s (113 irreducible k-points) to 18 s (2,124 irreducible k-points) on 4 vCPUs (AMD EPYC), summing to 30 s.", "Together these used 30 vCPU-minutes."]}}